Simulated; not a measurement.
{"formula": "Cs3B6H12S4Br", "space_group": "P6_3mc", "property": "relaxed structure and formation energy", "method": {"name": "r²SCAN", "program": "dft", "known_error": "On compounds other than oxides and halides in our tests, it missed measured formation enthalpies by 0.06 eV per atom and volumes by 1.6% on average. Its competing phases and elements may have used any of our builds. Put on one zero, their energies agreed within 0.13 meV per atom in nine of ten, but about one magnetic run in fifty ended in another state."}, "notes": ["A learned potential took the relaxation's first steps, and DFT finished it. No distortion of lower symmetry was looked for, except any that an order of spins or orbitals brings, so the crystal may be unstable against one.", "The hull is built from a list of measured and predicted phases of these elements, in the same method. Most of those were relaxed by a learned potential and then loosely by DFT, which in a few left the potential's cell as it was.", "The formation energy leaves out zero-point energy, which matters with so much hydrogen.", "A label such as B1 counts that element's sites, in the structure's order.", "Our list of phases has no other structure of this formula, so none was compared.", "The gap in r²SCAN is typically 20 to 30% too narrow, by our tests."], "values": {"formation_energy_eV_per_atom": -0.602, "energy_above_hull_meV_per_atom": 0, "cohesive_energy_eV_per_atom": 3.69, "band_gap_eV": 5.44, "gap_is_direct": false, "least_direct_gap_eV": 5.5, "density_g_per_cm3": 2.73, "volume_Å3_per_atom": 15.98, "magnetic_order": "none", "dimensions_of_bonding": 3, "is_polar": true, "nearest_neighbours_Å": {"B–H": 1.21, "B–S": 1.92, "Cs–H": 3.11, "Cs–Br": 3.61}, "neighbours": {"Cs": "8 H at 3.11 to 3.30 Å, 2 Br at 3.61 and 3.63 Å and 3 S (1 at 3.79 and 2 at 3.80 Å) [1 more S at 4.06 Å]", "B1 and B2": "2 H at 1.21 Å (113 to 114° apart) and 2 S at 1.92 to 1.93 Å (S–B–S 113 to 114°)", "H1, H2 and H3": "1 B at 1.21 Å and 2 Cs at 3.11 to 3.30 Å", "S1": "3 B at 1.93 Å", "S2": "3 B at 1.92 Å and 3 Cs (1 at 3.79 and 2 at 3.80 Å)", "Br": "6 Cs (3 at 3.61 and 3 at 3.63 Å)"}, "shortest_distances_of_other_pairs_Å": {"Cs–B": 3.53}, "lowest_mixture_of_other_formulas": [{"formula": "Cs3(B12H12)Br", "space_group": "R-3m", "share_of_atoms": 0.308, "formation_energy_eV_per_atom": -0.548, "structure_is_from": "the Materials Project"}, {"formula": "H2", "share_of_atoms": 0.286}, {"formula": "CsBS2", "space_group": "R-3c", "share_of_atoms": 0.22, "formation_energy_eV_per_atom": -1.04, "structure_is_by_analogy": true}, {"formula": "BHS", "space_group": "Pnnm", "share_of_atoms": 0.132, "formation_energy_eV_per_atom": -0.411, "structure_is_from": "our own calculations"}, {"formula": "CsBr", "space_group": "Pm-3m", "share_of_atoms": 0.055, "formation_energy_eV_per_atom": -2.027, "structure_is_from": "the Materials Project"}], "energy_above_that_mixture_meV_per_atom": -40}, "structure": {"cell": {"a": 10.479, "c": 8.735}, "sites": [["Cs", "6c", 0.159, 0.841, 0], ["B", "6c", 0.2349, 0.7651, 0.3727], ["B", "6c", 0.432, 0.568, 0.662], ["H", "6c", 0.4297, 0.5703, 0.8003], ["H", "6c", 0.4939, 0.5061, 0.6113], ["H", "12d", 0.1089, 0.4107, 0.329], ["S", "2b", "1/3", "2/3", 0.2904], ["S", "6c", 0.2311, 0.7689, 0.5925], ["Br", "2a", 0, 0, 0.2528]], "relaxed_in": "r²SCAN", "before_relaxation": {"source": "a calculated one from the Materials Project", "space_group": "P6_3mc", "cell": {"a": 10.541, "c": 8.829}, "sites": [["Cs", "6c", 0.1583, 0.8417, 0], ["B", "6c", 0.2351, 0.7649, 0.3719], ["B", "6c", 0.4303, 0.5697, 0.6627], ["H", "6c", 0.4242, 0.5758, 0.8001], ["H", "6c", 0.4943, 0.5057, 0.6228], ["H", "12d", 0.1091, 0.4108, 0.3281], ["S", "2b", "1/3", "2/3", 0.2904], ["S", "6c", 0.2313, 0.7687, 0.5905], ["Br", "2a", 0, 0, 0.2526]]}}, "notes_on_the_results": {"notes": ["Through its 2 H and 2 S, each B shares corners with 4 B (B–S–B 107°). That count leaves out Cs and Br.", "The formation energy is relative to bcc Cs, α-rhombohedral B, H₂ molecules, orthorhombic S₈ and solid Br₂.", "The relaxed crystal is itself among the listed phases, one from the Materials Project, and the Materials Project or the COD lists a sample in its space group.", "No moments survive from a start with parallel spins.", "The band gap is indirect, from M to a point near k = (0.17, 0, 0.33). The least direct gap lies at a point near k = (0.25, 0, 0.3). Here k is in the reciprocal axes of the conventional cell."]}, "run_times": {"relaxation_and_ground_state": ["The learned potential PET-MAD, first guess at the structure, which DFT may not use (52 atoms): 29 s on 4 vCPUs (Intel Xeon).", "r²SCAN single point, 2 runs (52 atoms): 18 s (80 k-points) and 22 s (3×3×3 k-mesh, spin-polarised) on 16 vCPUs (AMD EPYC).", "r²SCAN relaxation (52 atoms, 3×3×3 k-mesh, 5 steps): 20 s on 16 vCPUs (AMD EPYC).", "r²SCAN single point with band energies, 2 runs (52 atoms, 3×3×3 k-mesh): 30 s (bands at 28 k-points) and 46 s (bands at 46 k-points) on 16 vCPUs (AMD EPYC).", "Together these used 38 vCPU-minutes."]}}